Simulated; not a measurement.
{"series": "F atoms in place of O in amorphous In–Ga oxide (In:Ga = 3:1)", "what_changes": "the site, named by the metals about the O that was taken out", "about": "These values are gathered from the members' own records, and the series may have further members that aren't given here. A pair of members is compared in the methods that have both. The methods disagree on it if two put it in opposite orders, each by more than any stated margin, and it's otherwise too close to tell if one is within that margin. Signs are counted likewise. A percentage is null where the mean size is within the margin. Agreement between methods doesn't show that they're right.", "quantities": [{"quantity": "the level (+1/−1) from the conduction edge, in eV", "methods_and_checks": ["Plane-wave PAW DFT in our DFT code, in periodic amorphous cells of about 72 metal atoms that a learned potential quenched and r²SCAN relaxed. r²SCAN found the structures, and the hybrids are single points there. DD-PBE0 has 1/ε∞ of exact exchange, and HISS is a double range-separated hybrid. Each site is an O that was chosen at random, apart from its cell's others. \"HSE06, relaxed\" is no single point, but has each structure converged again in HSE06. At each charge DFT relaxed starting structures about the site. Where a first round of those gave a form of the wanted sort, with an even number of electrons, a learned potential proposed more. The lowest form of that sort was taken, which needn't be the lowest in the cell. Where hops were searched, it then settled, step by step, into any lower minimum that it reaches with its charge kept, either over less than 0.2 eV or, if that minimum is no hop away, by a way no higher than its lowest hop. The film wasn't annealed about it. At +1 it's the ion F⁻ at the chosen O's site, or within 2.5 Å of it. At −1, r²SCAN searched for a form that traps two further electrons on metals, of which one lies within 4.2 Å of that site or of the ion. Where there is none, or the level (+1/−1) lies over the conduction edge, it's a shallow donor as far as this search shows, and any such trap is at most metastable. Its starts had the ion at or beside its site, so that form and level are for an ion that has had no time to diffuse away. Parting into a neutral vacancy and a distant ion is often lower, and is estimated apart, where both were calculated. That adds the vacancy's formation energy to that of the added ion that is its cell's lowest in r²SCAN, with no interaction or barrier. Charge 0 wasn't searched, since all three traps of one electron that we tested gave it to the band in a larger cell. A formation energy has the Fermi level at the same method's conduction edge, counts F from ½F₂ and O from ½O₂ at rest, and has Kumagai and Oba's correction for a charge's images. A level (q/q′) is the Fermi level at which those charges' lowest forms tie. Unless they say otherwise, levels are counted from the same method's conduction edge in the perfect cell, with its atoms at rest, so a positive one is in the band. The valence edge is that cell's highest filled level, and a level under it means that the holes would rather be in the band. Two charges' forms may lie at different places, and what is calculated from both then includes the energy of that move. A site that has no such form, as one that traps nothing, has no value. At 30 sites of ten such defects in three compositions, r²SCAN's search was repeated with up to twice the starts and other random shakes. Of their 55 forms, 51 kept their energy within 0.05 eV. The other four differed by 0.3 to 0.5 eV (20 to 35% of r²SCAN's mean gap), two each way, so a search can miss a lower form. The two that fell were among the five traps beside F or Cl, so the level (+1/−1) may well be too high, there by 0.15 eV. In cells four times as large, relaxed again in r²SCAN at the lower cutoff and with no new search, 55 formation energies moved by 0.13 eV, and 39 levels by 0.12 (root mean squares; both about 9% of that gap). Those of charged added O, of two holes and of two trapped electrons moved by up to 0.5. At the same structures, 16 r²SCAN levels differed in VASP by 0.04 eV, and 47 formation energies by 0.08 (root mean squares; 3 and 6% of that gap). From each method's conduction edge, 27 two-electron levels of added O, and of N, F or Cl in an O's place, lay on average 0.60 eV higher in r²SCAN than in the RPA with G₀W₀'s edge, and 0.42 higher in HSE06 (20 and 14% of G₀W₀'s gap). DD-PBE0's and HISS's differed from the RPA's by 2 and 4% of it (root mean squares). No energy or level of this defect in an amorphous film was compared with a measurement, so those and their trends with composition are unchecked. In crystals, the enthalpies of making ZnF₂ and GaF₃ from their metals' oxides and F₂, with O₂ given off, were compared with measured ones, at 298 K and with r²SCAN's harmonic modes. HSE06's were 2.5% off (0.05 eV for each F; a root mean square), within our bar of 0.2 eV, r²SCAN's and DD-PBE0's 3%, and HISS's 6%. In crystalline In₂O₃ and ZnO, r²SCAN's search found no form that traps further electrons. That agrees with measured films of In₂O₃ and (Mg,Zn)O, in which F is a shallow donor, though most of their F gives no carrier. HSE06's gap of amorphous InGaZnO₄ is 21% under measured ones, and DD-PBE0's and HISS's are 8 to 9% over."], "members": [{"member": "cell 1, site 102 (In2Ga2)", "note": "A form of it settled lower while its hops were searched. One of its forms is shallow in r²SCAN.", "HSE06": 1.66, "DD-PBE0": 1.34, "HISS": 1.34, "HSE06, relaxed": 1.61}, {"member": "cell 1, site 148 (InGa2)", "note": "A form of it settled lower while its hops were searched. One of its forms is shallow in r²SCAN.", "DD-PBE0": 1.61, "HISS": 1.63, "HSE06, relaxed": 1.83}, {"member": "cell 2, site 144 (In3Ga)", "note": "A form of it settled lower while its hops were searched. One of its forms is shallow in r²SCAN.", "HSE06": 0.81, "HISS": 0.45, "HSE06, relaxed": 0.72}, {"member": "cell 2, site 76 (InGa2)", "note": "One of its forms is shallow in r²SCAN.", "HSE06": 0.96, "DD-PBE0": 0.64, "HISS": 0.6}, {"member": "cell 3, site 142 (InGa2)", "note": "One of its forms is shallow in r²SCAN.", "DD-PBE0": 0.56, "HSE06, relaxed": 0.8}, {"member": "cell 3, site 144 (In2Ga)", "note": "A form of it settled lower while its hops were searched. One of its forms is shallow in r²SCAN.", "HSE06": 1.59, "HISS": 1.36, "HSE06, relaxed": 1.55}, {"member": "cell 4, site 122 (In3Ga)", "note": "A form of it settled lower while its hops were searched. One of its forms is shallow in r²SCAN.", "HSE06": 1.65, "DD-PBE0": 1.33, "HSE06, relaxed": 1.61}, {"member": "cell 4, site 170 (In3)", "note": "One of its forms is shallow in r²SCAN.", "DD-PBE0": 0.74, "HISS": 0.81, "HSE06, relaxed": 0.97}, {"member": "cell 5, site 78 (In3Ga)", "note": "r²SCAN found no trap at it."}, {"member": "cell 5, site 89 (In4)", "note": "One of its forms is shallow in r²SCAN.", "DD-PBE0": 0.45, "HSE06, relaxed": 0.69}, {"member": "cell 6, site 169 (In3)", "note": "One of its forms is shallow in r²SCAN.", "HISS": 1.54, "HSE06, relaxed": 1.64}, {"member": "cell 6, site 172 (In3Ga)", "note": "One of its forms is shallow in r²SCAN.", "DD-PBE0": 0.9, "HISS": 0.98, "HSE06, relaxed": 1.16}, {"member": "cell 7, site 149 (In2Ga2)", "note": "One of its forms is shallow in r²SCAN.", "DD-PBE0": 1.07, "HISS": 1.1, "HSE06, relaxed": 1.34}, {"member": "cell 7, site 162 (In3Ga)", "note": "A form of it settled lower while its hops were searched. One of its forms is shallow in r²SCAN.", "HSE06": 1.74, "DD-PBE0": 1.44, "HISS": 1.49, "HSE06, relaxed": 1.7}, {"member": "cell 8, site 176 (In4)", "note": "r²SCAN found no trap at it."}, {"member": "cell 8, site 91 (In3Ga)", "note": "One of its forms is shallow in r²SCAN.", "DD-PBE0": 0.89}]}, {"quantity": "the formation energy at charge +1, in eV", "methods_and_checks": ["Plane-wave PAW DFT in our DFT code, in periodic amorphous cells of about 72 metal atoms that a learned potential quenched and r²SCAN relaxed. r²SCAN found the structures, and the hybrids are single points there. DD-PBE0 has 1/ε∞ of exact exchange, and HISS is a double range-separated hybrid. Each site is an O that was chosen at random, apart from its cell's others. \"HSE06, relaxed\" is no single point, but has each structure converged again in HSE06. At each charge DFT relaxed starting structures about the site. Where a first round of those gave a form of the wanted sort, with an even number of electrons, a learned potential proposed more. The lowest form of that sort was taken, which needn't be the lowest in the cell. Where hops were searched, it then settled, step by step, into any lower minimum that it reaches with its charge kept, either over less than 0.2 eV or, if that minimum is no hop away, by a way no higher than its lowest hop. The film wasn't annealed about it. At +1 it's the ion F⁻ at the chosen O's site, or within 2.5 Å of it. At −1, r²SCAN searched for a form that traps two further electrons on metals, of which one lies within 4.2 Å of that site or of the ion. Where there is none, or the level (+1/−1) lies over the conduction edge, it's a shallow donor as far as this search shows, and any such trap is at most metastable. Its starts had the ion at or beside its site, so that form and level are for an ion that has had no time to diffuse away. Parting into a neutral vacancy and a distant ion is often lower, and is estimated apart, where both were calculated. That adds the vacancy's formation energy to that of the added ion that is its cell's lowest in r²SCAN, with no interaction or barrier. Charge 0 wasn't searched, since all three traps of one electron that we tested gave it to the band in a larger cell. A formation energy has the Fermi level at the same method's conduction edge, counts F from ½F₂ and O from ½O₂ at rest, and has Kumagai and Oba's correction for a charge's images. A level (q/q′) is the Fermi level at which those charges' lowest forms tie. Unless they say otherwise, levels are counted from the same method's conduction edge in the perfect cell, with its atoms at rest, so a positive one is in the band. The valence edge is that cell's highest filled level, and a level under it means that the holes would rather be in the band. Two charges' forms may lie at different places, and what is calculated from both then includes the energy of that move. A site that has no such form, as one that traps nothing, has no value. At 30 sites of ten such defects in three compositions, r²SCAN's search was repeated with up to twice the starts and other random shakes. Of their 55 forms, 51 kept their energy within 0.05 eV. The other four differed by 0.3 to 0.5 eV (20 to 35% of r²SCAN's mean gap), two each way, so a search can miss a lower form. The two that fell were among the five traps beside F or Cl, so the level (+1/−1) may well be too high, there by 0.15 eV. In cells four times as large, relaxed again in r²SCAN at the lower cutoff and with no new search, 55 formation energies moved by 0.13 eV, and 39 levels by 0.12 (root mean squares; both about 9% of that gap). Those of charged added O, of two holes and of two trapped electrons moved by up to 0.5. At the same structures, 16 r²SCAN levels differed in VASP by 0.04 eV, and 47 formation energies by 0.08 (root mean squares; 3 and 6% of that gap). From each method's conduction edge, 27 two-electron levels of added O, and of N, F or Cl in an O's place, lay on average 0.60 eV higher in r²SCAN than in the RPA with G₀W₀'s edge, and 0.42 higher in HSE06 (20 and 14% of G₀W₀'s gap). DD-PBE0's and HISS's differed from the RPA's by 2 and 4% of it (root mean squares). No energy or level of this defect in an amorphous film was compared with a measurement, so those and their trends with composition are unchecked. In crystals, the enthalpies of making ZnF₂ and GaF₃ from their metals' oxides and F₂, with O₂ given off, were compared with measured ones, at 298 K and with r²SCAN's harmonic modes. HSE06's were 2.5% off (0.05 eV for each F; a root mean square), within our bar of 0.2 eV, r²SCAN's and DD-PBE0's 3%, and HISS's 6%. In crystalline In₂O₃ and ZnO, r²SCAN's search found no form that traps further electrons. That agrees with measured films of In₂O₃ and (Mg,Zn)O, in which F is a shallow donor, though most of their F gives no carrier. HSE06's gap of amorphous InGaZnO₄ is 21% under measured ones, and DD-PBE0's and HISS's are 8 to 9% over."], "members": [{"member": "cell 1, site 102 (In2Ga2)", "note": "Its own metals are In2Ga. A form of it settled lower while its hops were searched.", "r²SCAN": -1.36, "HSE06": -1.17, "DD-PBE0": -0.83, "HSE06, relaxed": -1.1}, {"member": "cell 1, site 148 (InGa2)", "note": "Its own metals are In2Ga. A form of it settled lower while its hops were searched.", "DD-PBE0": -1.07, "HSE06, relaxed": -1.31}, {"member": "cell 2, site 144 (In3Ga)", "note": "Its own metals are In3. A form of it settled lower while its hops were searched.", "r²SCAN": -1.13, "HSE06": -0.9, "HISS": -0.43, "HSE06, relaxed": -0.81}, {"member": "cell 2, site 76 (InGa2)", "note": "Its own metals are InGa.", "r²SCAN": -1.26, "DD-PBE0": -0.73, "HISS": -0.66, "HSE06, relaxed": -1.02}, {"member": "cell 3, site 142 (InGa2)", "r²SCAN": -0.66, "HSE06": -0.48, "DD-PBE0": -0.16, "HISS": -0.08, "HSE06, relaxed": -0.43}, {"member": "cell 3, site 144 (In2Ga)", "note": "Its own metals are InGa. A form of it settled lower while its hops were searched.", "r²SCAN": -1.22, "HSE06": -1.29, "DD-PBE0": -0.97, "HISS": -1.17}, {"member": "cell 4, site 122 (In3Ga)", "note": "Its own metals are In2Ga. A form of it settled lower while its hops were searched.", "HSE06": -0.8, "DD-PBE0": -0.48, "HISS": -0.39, "HSE06, relaxed": -0.76}, {"member": "cell 4, site 170 (In3)", "r²SCAN": -1.72, "DD-PBE0": -1.2, "HISS": -1.13, "HSE06, relaxed": -1.48}, {"member": "cell 5, site 78 (In3Ga)", "note": "r²SCAN found no trap for further electrons at it.", "r²SCAN": -1.13, "HSE06": -0.96, "DD-PBE0": -0.64, "HISS": -0.59}, {"member": "cell 5, site 89 (In4)", "r²SCAN": -0.8, "HSE06": -0.63, "DD-PBE0": -0.31, "HISS": -0.24, "HSE06, relaxed": -0.6}, {"member": "cell 6, site 169 (In3)", "note": "Its own metals are In2.", "r²SCAN": -1.74, "HSE06": -1.61, "DD-PBE0": -1.3, "HISS": -1.32, "HSE06, relaxed": -1.58}, {"member": "cell 6, site 172 (In3Ga)", "HSE06": -1.6, "DD-PBE0": -1.29, "HISS": -1.29, "HSE06, relaxed": -1.57}, {"member": "cell 7, site 149 (In2Ga2)", "note": "Its own metals are In2Ga.", "r²SCAN": -1.11, "HSE06": -0.99, "DD-PBE0": -0.67, "HISS": -0.66}, {"member": "cell 7, site 162 (In3Ga)", "note": "Its own metals are In3. A form of it settled lower while its hops were searched.", "r²SCAN": -1.51, "HISS": -0.83}, {"member": "cell 8, site 176 (In4)", "note": "Its own metals are In3. r²SCAN found no trap for further electrons at it.", "r²SCAN": -2.0, "HSE06": -1.89, "DD-PBE0": -1.57, "HSE06, relaxed": -1.85}, {"member": "cell 8, site 91 (In3Ga)", "r²SCAN": -0.99, "HSE06": -0.83, "DD-PBE0": -0.51, "HISS": -0.51, "HSE06, relaxed": -0.79}]}, {"quantity": "the formation energy at charge −1, in eV", "methods_and_checks": ["Plane-wave PAW DFT in our DFT code, in periodic amorphous cells of about 72 metal atoms that a learned potential quenched and r²SCAN relaxed. r²SCAN found the structures, and the hybrids are single points there. DD-PBE0 has 1/ε∞ of exact exchange, and HISS is a double range-separated hybrid. Each site is an O that was chosen at random, apart from its cell's others. \"HSE06, relaxed\" is no single point, but has each structure converged again in HSE06. At each charge DFT relaxed starting structures about the site. Where a first round of those gave a form of the wanted sort, with an even number of electrons, a learned potential proposed more. The lowest form of that sort was taken, which needn't be the lowest in the cell. Where hops were searched, it then settled, step by step, into any lower minimum that it reaches with its charge kept, either over less than 0.2 eV or, if that minimum is no hop away, by a way no higher than its lowest hop. The film wasn't annealed about it. At +1 it's the ion F⁻ at the chosen O's site, or within 2.5 Å of it. At −1, r²SCAN searched for a form that traps two further electrons on metals, of which one lies within 4.2 Å of that site or of the ion. Where there is none, or the level (+1/−1) lies over the conduction edge, it's a shallow donor as far as this search shows, and any such trap is at most metastable. Its starts had the ion at or beside its site, so that form and level are for an ion that has had no time to diffuse away. Parting into a neutral vacancy and a distant ion is often lower, and is estimated apart, where both were calculated. That adds the vacancy's formation energy to that of the added ion that is its cell's lowest in r²SCAN, with no interaction or barrier. Charge 0 wasn't searched, since all three traps of one electron that we tested gave it to the band in a larger cell. A formation energy has the Fermi level at the same method's conduction edge, counts F from ½F₂ and O from ½O₂ at rest, and has Kumagai and Oba's correction for a charge's images. A level (q/q′) is the Fermi level at which those charges' lowest forms tie. Unless they say otherwise, levels are counted from the same method's conduction edge in the perfect cell, with its atoms at rest, so a positive one is in the band. The valence edge is that cell's highest filled level, and a level under it means that the holes would rather be in the band. Two charges' forms may lie at different places, and what is calculated from both then includes the energy of that move. A site that has no such form, as one that traps nothing, has no value. At 30 sites of ten such defects in three compositions, r²SCAN's search was repeated with up to twice the starts and other random shakes. Of their 55 forms, 51 kept their energy within 0.05 eV. The other four differed by 0.3 to 0.5 eV (20 to 35% of r²SCAN's mean gap), two each way, so a search can miss a lower form. The two that fell were among the five traps beside F or Cl, so the level (+1/−1) may well be too high, there by 0.15 eV. In cells four times as large, relaxed again in r²SCAN at the lower cutoff and with no new search, 55 formation energies moved by 0.13 eV, and 39 levels by 0.12 (root mean squares; both about 9% of that gap). Those of charged added O, of two holes and of two trapped electrons moved by up to 0.5. At the same structures, 16 r²SCAN levels differed in VASP by 0.04 eV, and 47 formation energies by 0.08 (root mean squares; 3 and 6% of that gap). From each method's conduction edge, 27 two-electron levels of added O, and of N, F or Cl in an O's place, lay on average 0.60 eV higher in r²SCAN than in the RPA with G₀W₀'s edge, and 0.42 higher in HSE06 (20 and 14% of G₀W₀'s gap). DD-PBE0's and HISS's differed from the RPA's by 2 and 4% of it (root mean squares). No energy or level of this defect in an amorphous film was compared with a measurement, so those and their trends with composition are unchecked. In crystals, the enthalpies of making ZnF₂ and GaF₃ from their metals' oxides and F₂, with O₂ given off, were compared with measured ones, at 298 K and with r²SCAN's harmonic modes. HSE06's were 2.5% off (0.05 eV for each F; a root mean square), within our bar of 0.2 eV, r²SCAN's and DD-PBE0's 3%, and HISS's 6%. In crystalline In₂O₃ and ZnO, r²SCAN's search found no form that traps further electrons. That agrees with measured films of In₂O₃ and (Mg,Zn)O, in which F is a shallow donor, though most of their F gives no carrier. HSE06's gap of amorphous InGaZnO₄ is 21% under measured ones, and DD-PBE0's and HISS's are 8 to 9% over."], "members": [{"member": "cell 1, site 102 (In2Ga2)", "note": "Its own metals are In2Ga. One of its forms is shallow in r²SCAN.", "HSE06": 2.15, "HISS": 2.1, "HSE06, relaxed": 2.12}, {"member": "cell 1, site 148 (InGa2)", "note": "One of its forms is shallow in r²SCAN.", "DD-PBE0": 2.15, "HISS": 2.32}, {"member": "cell 2, site 144 (In3Ga)", "note": "Its own metals are In2. One of its forms is shallow in r²SCAN.", "HSE06": 0.72, "DD-PBE0": 0.41, "HISS": 0.47, "HSE06, relaxed": 0.62}, {"member": "cell 2, site 76 (InGa2)", "note": "Its own metals are InGa. One of its forms is shallow in r²SCAN.", "DD-PBE0": 0.55, "HISS": 0.55, "HSE06, relaxed": 0.82}, {"member": "cell 3, site 142 (InGa2)", "note": "Its own metals are Ga. One of its forms is shallow in r²SCAN.", "DD-PBE0": 0.96, "HSE06, relaxed": 1.16}, {"member": "cell 3, site 144 (In2Ga)", "note": "One of its forms is shallow in r²SCAN.", "HSE06": 1.89, "DD-PBE0": 1.56, "HISS": 1.56, "HSE06, relaxed": 1.86}, {"member": "cell 4, site 122 (In3Ga)", "note": "Its own metals are In2Ga. One of its forms is shallow in r²SCAN.", "HSE06": 2.49, "DD-PBE0": 2.18, "HISS": 2.38, "HSE06, relaxed": 2.47}, {"member": "cell 4, site 170 (In3)", "note": "One of its forms is shallow in r²SCAN.", "DD-PBE0": 0.29, "HISS": 0.48, "HSE06, relaxed": 0.47}, {"member": "cell 5, site 89 (In4)", "note": "One of its forms is shallow in r²SCAN.", "DD-PBE0": 0.59, "HSE06, relaxed": 0.78}, {"member": "cell 6, site 169 (In3)", "note": "One of its forms is shallow in r²SCAN.", "DD-PBE0": 1.48, "HSE06, relaxed": 1.7}, {"member": "cell 6, site 172 (In3Ga)", "note": "Its own metals are In2Ga. One of its forms is shallow in r²SCAN.", "HSE06": 0.82, "DD-PBE0": 0.52, "HISS": 0.67}, {"member": "cell 7, site 149 (In2Ga2)", "note": "Its own metals are InGa. One of its forms is shallow in r²SCAN.", "DD-PBE0": 1.47, "HISS": 1.54, "HSE06, relaxed": 1.72}, {"member": "cell 7, site 162 (In3Ga)", "note": "Its own metals are InGa. One of its forms is shallow in r²SCAN.", "HSE06": 2.2, "HISS": 2.15, "HSE06, relaxed": 2.15}, {"member": "cell 8, site 91 (In3Ga)", "note": "Its own metals are In3. One of its forms is shallow in r²SCAN.", "HSE06": 1.58, "DD-PBE0": 1.26, "HISS": 1.23}]}, {"quantity": "the Fermi level at which the ion at charge +1 would take two electrons and part into a neutral vacancy and a distant ion, from the conduction edge, in eV", "methods_and_checks": ["Plane-wave PAW DFT in our DFT code, in periodic amorphous cells of about 72 metal atoms that a learned potential quenched and r²SCAN relaxed. r²SCAN found the structures, and the hybrids are single points there. DD-PBE0 has 1/ε∞ of exact exchange, and HISS is a double range-separated hybrid. Each site is an O that was chosen at random, apart from its cell's others. \"HSE06, relaxed\" is no single point, but has each structure converged again in HSE06. At each charge DFT relaxed starting structures about the site. Where a first round of those gave a form of the wanted sort, with an even number of electrons, a learned potential proposed more. The lowest form of that sort was taken, which needn't be the lowest in the cell. Where hops were searched, it then settled, step by step, into any lower minimum that it reaches with its charge kept, either over less than 0.2 eV or, if that minimum is no hop away, by a way no higher than its lowest hop. The film wasn't annealed about it. At +1 it's the ion F⁻ at the chosen O's site, or within 2.5 Å of it. At −1, r²SCAN searched for a form that traps two further electrons on metals, of which one lies within 4.2 Å of that site or of the ion. Where there is none, or the level (+1/−1) lies over the conduction edge, it's a shallow donor as far as this search shows, and any such trap is at most metastable. Its starts had the ion at or beside its site, so that form and level are for an ion that has had no time to diffuse away. Parting into a neutral vacancy and a distant ion is often lower, and is estimated apart, where both were calculated. That adds the vacancy's formation energy to that of the added ion that is its cell's lowest in r²SCAN, with no interaction or barrier. Charge 0 wasn't searched, since all three traps of one electron that we tested gave it to the band in a larger cell. A formation energy has the Fermi level at the same method's conduction edge, counts F from ½F₂ and O from ½O₂ at rest, and has Kumagai and Oba's correction for a charge's images. A level (q/q′) is the Fermi level at which those charges' lowest forms tie. Unless they say otherwise, levels are counted from the same method's conduction edge in the perfect cell, with its atoms at rest, so a positive one is in the band. The valence edge is that cell's highest filled level, and a level under it means that the holes would rather be in the band. Two charges' forms may lie at different places, and what is calculated from both then includes the energy of that move. A site that has no such form, as one that traps nothing, has no value. At 30 sites of ten such defects in three compositions, r²SCAN's search was repeated with up to twice the starts and other random shakes. Of their 55 forms, 51 kept their energy within 0.05 eV. The other four differed by 0.3 to 0.5 eV (20 to 35% of r²SCAN's mean gap), two each way, so a search can miss a lower form. The two that fell were among the five traps beside F or Cl, so the level (+1/−1) may well be too high, there by 0.15 eV. In cells four times as large, relaxed again in r²SCAN at the lower cutoff and with no new search, 55 formation energies moved by 0.13 eV, and 39 levels by 0.12 (root mean squares; both about 9% of that gap). Those of charged added O, of two holes and of two trapped electrons moved by up to 0.5. At the same structures, 16 r²SCAN levels differed in VASP by 0.04 eV, and 47 formation energies by 0.08 (root mean squares; 3 and 6% of that gap). From each method's conduction edge, 27 two-electron levels of added O, and of N, F or Cl in an O's place, lay on average 0.60 eV higher in r²SCAN than in the RPA with G₀W₀'s edge, and 0.42 higher in HSE06 (20 and 14% of G₀W₀'s gap). DD-PBE0's and HISS's differed from the RPA's by 2 and 4% of it (root mean squares). No energy or level of this defect in an amorphous film was compared with a measurement, so those and their trends with composition are unchecked. In crystals, the enthalpies of making ZnF₂ and GaF₃ from their metals' oxides and F₂, with O₂ given off, were compared with measured ones, at 298 K and with r²SCAN's harmonic modes. HSE06's were 2.5% off (0.05 eV for each F; a root mean square), within our bar of 0.2 eV, r²SCAN's and DD-PBE0's 3%, and HISS's 6%. In crystalline In₂O₃ and ZnO, r²SCAN's search found no form that traps further electrons. That agrees with measured films of In₂O₃ and (Mg,Zn)O, in which F is a shallow donor, though most of their F gives no carrier. HSE06's gap of amorphous InGaZnO₄ is 21% under measured ones, and DD-PBE0's and HISS's are 8 to 9% over."], "members": [{"member": "cell 1, site 102 (In2Ga2)", "note": "A form of it settled lower while its hops were searched. The bare vacancy is shallow in r²SCAN.", "r²SCAN": 1.32, "HSE06": 1.12, "DD-PBE0": 0.8, "HISS": 0.66, "HSE06, relaxed": 1.09}, {"member": "cell 1, site 148 (InGa2)", "note": "A form of it settled lower while its hops were searched.", "r²SCAN": 1.0, "HSE06": 0.8, "DD-PBE0": 0.48, "HISS": 0.4, "HSE06, relaxed": 0.76}, {"member": "cell 2, site 144 (In3Ga)", "note": "A form of it settled lower while its hops were searched. The bare vacancy is shallow in r²SCAN.", "r²SCAN": 1.1, "HSE06": 1.01, "DD-PBE0": 0.7, "HISS": 0.76}, {"member": "cell 2, site 76 (InGa2)", "r²SCAN": 0.96, "HSE06": 0.8, "DD-PBE0": 0.48, "HISS": 0.44, "HSE06, relaxed": 0.73}, {"member": "cell 3, site 142 (InGa2)", "DD-PBE0": 0.54, "HSE06, relaxed": 0.82}, {"member": "cell 3, site 144 (In2Ga)", "note": "A form of it settled lower while its hops were searched.", "r²SCAN": 1.07, "HSE06": 0.98, "DD-PBE0": 0.66, "HISS": 0.69}, {"member": "cell 4, site 122 (In3Ga)", "note": "A form of it settled lower while its hops were searched.", "DD-PBE0": 0.6, "HISS": 0.63, "HSE06, relaxed": 0.88}, {"member": "cell 4, site 170 (In3)", "note": "The bare vacancy is shallow in r²SCAN.", "r²SCAN": 1.17, "HSE06": 1.06, "HISS": 0.82}, {"member": "cell 5, site 78 (In3Ga)", "note": "The bare vacancy is shallow in r²SCAN.", "r²SCAN": 0.71, "HSE06": 0.63, "DD-PBE0": 0.31, "HISS": 0.38}, {"member": "cell 5, site 89 (In4)", "r²SCAN": 1.1, "DD-PBE0": 0.63, "HISS": 0.66}, {"member": "cell 6, site 169 (In3)", "r²SCAN": 1.15, "HSE06": 0.97, "DD-PBE0": 0.65, "HISS": 0.67}, {"member": "cell 7, site 149 (In2Ga2)", "note": "The bare vacancy is shallow in r²SCAN.", "r²SCAN": 0.96, "DD-PBE0": 0.65, "HISS": 0.81}, {"member": "cell 7, site 162 (In3Ga)", "note": "A form of it settled lower while its hops were searched. The bare vacancy is shallow in r²SCAN.", "r²SCAN": 1.11, "HSE06": 0.98, "DD-PBE0": 0.67, "HISS": 0.74}, {"member": "cell 8, site 176 (In4)", "note": "The bare vacancy is shallow in r²SCAN.", "r²SCAN": 1.6, "HSE06": 1.45, "HISS": 1.23, "HSE06, relaxed": 1.41}]}, {"quantity": "the energy of filling the same site's vacancy from ½F₂, from charge 0 to +1, with electrons at the conduction edge, in eV", "methods_and_checks": ["Plane-wave PAW DFT in our DFT code, in periodic amorphous cells of about 72 metal atoms that a learned potential quenched and r²SCAN relaxed. r²SCAN found the structures, and the hybrids are single points there. DD-PBE0 has 1/ε∞ of exact exchange, and HISS is a double range-separated hybrid. Each site is an O that was chosen at random, apart from its cell's others. \"HSE06, relaxed\" is no single point, but has each structure converged again in HSE06. At each charge DFT relaxed starting structures about the site. Where a first round of those gave a form of the wanted sort, with an even number of electrons, a learned potential proposed more. The lowest form of that sort was taken, which needn't be the lowest in the cell. Where hops were searched, it then settled, step by step, into any lower minimum that it reaches with its charge kept, either over less than 0.2 eV or, if that minimum is no hop away, by a way no higher than its lowest hop. The film wasn't annealed about it. At +1 it's the ion F⁻ at the chosen O's site, or within 2.5 Å of it. At −1, r²SCAN searched for a form that traps two further electrons on metals, of which one lies within 4.2 Å of that site or of the ion. Where there is none, or the level (+1/−1) lies over the conduction edge, it's a shallow donor as far as this search shows, and any such trap is at most metastable. Its starts had the ion at or beside its site, so that form and level are for an ion that has had no time to diffuse away. Parting into a neutral vacancy and a distant ion is often lower, and is estimated apart, where both were calculated. That adds the vacancy's formation energy to that of the added ion that is its cell's lowest in r²SCAN, with no interaction or barrier. Charge 0 wasn't searched, since all three traps of one electron that we tested gave it to the band in a larger cell. A formation energy has the Fermi level at the same method's conduction edge, counts F from ½F₂ and O from ½O₂ at rest, and has Kumagai and Oba's correction for a charge's images. A level (q/q′) is the Fermi level at which those charges' lowest forms tie. Unless they say otherwise, levels are counted from the same method's conduction edge in the perfect cell, with its atoms at rest, so a positive one is in the band. The valence edge is that cell's highest filled level, and a level under it means that the holes would rather be in the band. Two charges' forms may lie at different places, and what is calculated from both then includes the energy of that move. A site that has no such form, as one that traps nothing, has no value. At 30 sites of ten such defects in three compositions, r²SCAN's search was repeated with up to twice the starts and other random shakes. Of their 55 forms, 51 kept their energy within 0.05 eV. The other four differed by 0.3 to 0.5 eV (20 to 35% of r²SCAN's mean gap), two each way, so a search can miss a lower form. The two that fell were among the five traps beside F or Cl, so the level (+1/−1) may well be too high, there by 0.15 eV. In cells four times as large, relaxed again in r²SCAN at the lower cutoff and with no new search, 55 formation energies moved by 0.13 eV, and 39 levels by 0.12 (root mean squares; both about 9% of that gap). Those of charged added O, of two holes and of two trapped electrons moved by up to 0.5. At the same structures, 16 r²SCAN levels differed in VASP by 0.04 eV, and 47 formation energies by 0.08 (root mean squares; 3 and 6% of that gap). From each method's conduction edge, 27 two-electron levels of added O, and of N, F or Cl in an O's place, lay on average 0.60 eV higher in r²SCAN than in the RPA with G₀W₀'s edge, and 0.42 higher in HSE06 (20 and 14% of G₀W₀'s gap). DD-PBE0's and HISS's differed from the RPA's by 2 and 4% of it (root mean squares). No energy or level of this defect in an amorphous film was compared with a measurement, so those and their trends with composition are unchecked. In crystals, the enthalpies of making ZnF₂ and GaF₃ from their metals' oxides and F₂, with O₂ given off, were compared with measured ones, at 298 K and with r²SCAN's harmonic modes. HSE06's were 2.5% off (0.05 eV for each F; a root mean square), within our bar of 0.2 eV, r²SCAN's and DD-PBE0's 3%, and HISS's 6%. In crystalline In₂O₃ and ZnO, r²SCAN's search found no form that traps further electrons. That agrees with measured films of In₂O₃ and (Mg,Zn)O, in which F is a shallow donor, though most of their F gives no carrier. HSE06's gap of amorphous InGaZnO₄ is 21% under measured ones, and DD-PBE0's and HISS's are 8 to 9% over."], "members": [{"member": "cell 1, site 102 (In2Ga2)", "note": "The bare vacancy is shallow in r²SCAN.", "r²SCAN": -5.51, "HSE06": -5.13, "DD-PBE0": -4.83, "HISS": -5.03, "HSE06, relaxed": -5.07}, {"member": "cell 1, site 148 (InGa2)", "r²SCAN": -4.88, "HSE06": -4.48, "DD-PBE0": -4.19, "HISS": -4.52, "HSE06, relaxed": -4.4}, {"member": "cell 2, site 144 (In3Ga)", "note": "The bare vacancy is shallow in r²SCAN.", "r²SCAN": -4.99, "HSE06": -4.76, "DD-PBE0": -4.48, "HISS": -5.06, "HSE06, relaxed": -4.67}, {"member": "cell 2, site 76 (InGa2)", "r²SCAN": -4.72, "HSE06": -4.33, "DD-PBE0": -4.04, "HISS": -4.4, "HSE06, relaxed": -4.22}, {"member": "cell 3, site 142 (InGa2)", "r²SCAN": -4.74, "HSE06": -4.47, "DD-PBE0": -4.17, "HISS": -4.59, "HSE06, relaxed": -4.42}, {"member": "cell 3, site 144 (In2Ga)", "r²SCAN": -4.96, "HSE06": -4.7, "DD-PBE0": -4.41, "HISS": -4.84, "HSE06, relaxed": -4.66}, {"member": "cell 4, site 122 (In3Ga)", "r²SCAN": -4.87, "HSE06": -4.44, "DD-PBE0": -4.15, "HISS": -4.48, "HSE06, relaxed": -4.4}, {"member": "cell 4, site 170 (In3)", "note": "The bare vacancy is shallow in r²SCAN.", "r²SCAN": -5.11, "HSE06": -4.72, "DD-PBE0": -4.44, "HISS": -4.87}, {"member": "cell 5, site 78 (In3Ga)", "note": "The bare vacancy is shallow in r²SCAN.", "r²SCAN": -4.26, "HSE06": -3.97, "DD-PBE0": -3.7, "HISS": -4.2, "HSE06, relaxed": -3.91}, {"member": "cell 5, site 89 (In4)", "r²SCAN": -5.03, "HSE06": -4.62, "DD-PBE0": -4.33, "HISS": -4.74, "HSE06, relaxed": -4.59}, {"member": "cell 6, site 169 (In3)", "r²SCAN": -5.32, "HSE06": -4.88, "DD-PBE0": -4.59, "HISS": -4.96, "HSE06, relaxed": -4.84}, {"member": "cell 7, site 149 (In2Ga2)", "note": "The bare vacancy is shallow in r²SCAN.", "r²SCAN": -4.9, "HSE06": -4.76, "DD-PBE0": -4.51, "HISS": -5.17}, {"member": "cell 7, site 162 (In3Ga)", "note": "The bare vacancy is shallow in r²SCAN.", "r²SCAN": -5.2, "HSE06": -4.83, "DD-PBE0": -4.56, "HISS": -5.03, "HSE06, relaxed": -4.73}, {"member": "cell 8, site 176 (In4)", "note": "The bare vacancy is shallow in r²SCAN.", "r²SCAN": -5.72, "HSE06": -5.34, "DD-PBE0": -5.07, "HISS": -5.55, "HSE06, relaxed": -5.28}], "agreement": {"margin": 0.05, "all methods": {"on_each_member's_sign": {"agree": 14, "disagree": 0}, "on_each_pair's_order": {"agree": 68, "disagree": 13, "too_close_to_tell": 10}}, "HSE06 against r²SCAN": {"on_each_member's_sign": {"agree": 14, "disagree": 0}, "on_each_pair's_order": {"agree": 75, "disagree": 3, "too_close_to_tell": 13}, "mean_difference": 0.341, "mean_absolute_difference_as_percent_of_the_mean_size": 6.8, "mean_absolute_difference_in_changes_between_members_as_percent_of_their_mean_size": 24.3}, "DD-PBE0 against r²SCAN": {"on_each_member's_sign": {"agree": 14, "disagree": 0}, "on_each_pair's_order": {"agree": 74, "disagree": 4, "too_close_to_tell": 13}, "mean_difference": 0.624, "mean_absolute_difference_as_percent_of_the_mean_size": 12.4, "mean_absolute_difference_in_changes_between_members_as_percent_of_their_mean_size": 26.3}, "HISS against r²SCAN": {"on_each_member's_sign": {"agree": 14, "disagree": 0}, "on_each_pair's_order": {"agree": 68, "disagree": 13, "too_close_to_tell": 10}, "mean_difference": 0.198, "mean_absolute_difference_as_percent_of_the_mean_size": 4.9, "mean_absolute_difference_in_changes_between_members_as_percent_of_their_mean_size": 55.7}, "HSE06, relaxed against r²SCAN": {"on_each_member's_sign": {"agree": 12, "disagree": 0}, "on_each_pair's_order": {"agree": 59, "disagree": 1, "too_close_to_tell": 6}, "mean_difference": 0.417, "mean_absolute_difference_as_percent_of_the_mean_size": 8.3, "mean_absolute_difference_in_changes_between_members_as_percent_of_their_mean_size": 18.6}}}, {"quantity": "the energy of filling the same site's vacancy from ½F₂, from charge +2 to +1, with electrons at the conduction edge, in eV", "methods_and_checks": ["Plane-wave PAW DFT in our DFT code, in periodic amorphous cells of about 72 metal atoms that a learned potential quenched and r²SCAN relaxed. r²SCAN found the structures, and the hybrids are single points there. DD-PBE0 has 1/ε∞ of exact exchange, and HISS is a double range-separated hybrid. Each site is an O that was chosen at random, apart from its cell's others. \"HSE06, relaxed\" is no single point, but has each structure converged again in HSE06. At each charge DFT relaxed starting structures about the site. Where a first round of those gave a form of the wanted sort, with an even number of electrons, a learned potential proposed more. The lowest form of that sort was taken, which needn't be the lowest in the cell. Where hops were searched, it then settled, step by step, into any lower minimum that it reaches with its charge kept, either over less than 0.2 eV or, if that minimum is no hop away, by a way no higher than its lowest hop. The film wasn't annealed about it. At +1 it's the ion F⁻ at the chosen O's site, or within 2.5 Å of it. At −1, r²SCAN searched for a form that traps two further electrons on metals, of which one lies within 4.2 Å of that site or of the ion. Where there is none, or the level (+1/−1) lies over the conduction edge, it's a shallow donor as far as this search shows, and any such trap is at most metastable. Its starts had the ion at or beside its site, so that form and level are for an ion that has had no time to diffuse away. Parting into a neutral vacancy and a distant ion is often lower, and is estimated apart, where both were calculated. That adds the vacancy's formation energy to that of the added ion that is its cell's lowest in r²SCAN, with no interaction or barrier. Charge 0 wasn't searched, since all three traps of one electron that we tested gave it to the band in a larger cell. A formation energy has the Fermi level at the same method's conduction edge, counts F from ½F₂ and O from ½O₂ at rest, and has Kumagai and Oba's correction for a charge's images. A level (q/q′) is the Fermi level at which those charges' lowest forms tie. Unless they say otherwise, levels are counted from the same method's conduction edge in the perfect cell, with its atoms at rest, so a positive one is in the band. The valence edge is that cell's highest filled level, and a level under it means that the holes would rather be in the band. Two charges' forms may lie at different places, and what is calculated from both then includes the energy of that move. A site that has no such form, as one that traps nothing, has no value. At 30 sites of ten such defects in three compositions, r²SCAN's search was repeated with up to twice the starts and other random shakes. Of their 55 forms, 51 kept their energy within 0.05 eV. The other four differed by 0.3 to 0.5 eV (20 to 35% of r²SCAN's mean gap), two each way, so a search can miss a lower form. The two that fell were among the five traps beside F or Cl, so the level (+1/−1) may well be too high, there by 0.15 eV. In cells four times as large, relaxed again in r²SCAN at the lower cutoff and with no new search, 55 formation energies moved by 0.13 eV, and 39 levels by 0.12 (root mean squares; both about 9% of that gap). Those of charged added O, of two holes and of two trapped electrons moved by up to 0.5. At the same structures, 16 r²SCAN levels differed in VASP by 0.04 eV, and 47 formation energies by 0.08 (root mean squares; 3 and 6% of that gap). From each method's conduction edge, 27 two-electron levels of added O, and of N, F or Cl in an O's place, lay on average 0.60 eV higher in r²SCAN than in the RPA with G₀W₀'s edge, and 0.42 higher in HSE06 (20 and 14% of G₀W₀'s gap). DD-PBE0's and HISS's differed from the RPA's by 2 and 4% of it (root mean squares). No energy or level of this defect in an amorphous film was compared with a measurement, so those and their trends with composition are unchecked. In crystals, the enthalpies of making ZnF₂ and GaF₃ from their metals' oxides and F₂, with O₂ given off, were compared with measured ones, at 298 K and with r²SCAN's harmonic modes. HSE06's were 2.5% off (0.05 eV for each F; a root mean square), within our bar of 0.2 eV, r²SCAN's and DD-PBE0's 3%, and HISS's 6%. In crystalline In₂O₃ and ZnO, r²SCAN's search found no form that traps further electrons. That agrees with measured films of In₂O₃ and (Mg,Zn)O, in which F is a shallow donor, though most of their F gives no carrier. HSE06's gap of amorphous InGaZnO₄ is 21% under measured ones, and DD-PBE0's and HISS's are 8 to 9% over."], "members": [{"member": "cell 1, site 102 (In2Ga2)", "r²SCAN": -3.63, "HSE06": -3.49, "DD-PBE0": -3.83, "HISS": -4.04, "HSE06, relaxed": -3.48}, {"member": "cell 1, site 148 (InGa2)", "r²SCAN": -3.67, "HSE06": -3.38, "DD-PBE0": -3.72, "HISS": -3.84, "HSE06, relaxed": -3.42}, {"member": "cell 2, site 144 (In3Ga)", "r²SCAN": -3.86, "HSE06": -3.8, "DD-PBE0": -4.15, "HISS": -4.56, "HSE06, relaxed": -3.87}, {"member": "cell 2, site 76 (InGa2)", "r²SCAN": -4.04, "HSE06": -3.91, "DD-PBE0": -4.26, "HISS": -4.62, "HSE06, relaxed": -4.02}, {"member": "cell 3, site 142 (InGa2)", "r²SCAN": -4.32, "HSE06": -4.24, "DD-PBE0": -4.58, "HISS": -4.94, "HSE06, relaxed": -4.23}, {"member": "cell 3, site 144 (In2Ga)", "r²SCAN": -4.68, "HSE06": -4.82, "DD-PBE0": -5.17, "HISS": -5.78, "HSE06, relaxed": -4.83}, {"member": "cell 4, site 122 (In3Ga)", "r²SCAN": -4.58, "HSE06": -4.48, "DD-PBE0": -4.83, "HISS": -5.18, "HSE06, relaxed": -4.5}, {"member": "cell 4, site 170 (In3)", "r²SCAN": -4.22, "HSE06": -4.07, "DD-PBE0": -4.41, "HISS": -4.79, "HSE06, relaxed": -4.03}, {"member": "cell 5, site 78 (In3Ga)", "r²SCAN": -3.44, "HSE06": -3.37, "DD-PBE0": -3.72, "HISS": -4.12, "HSE06, relaxed": -3.4}, {"member": "cell 5, site 89 (In4)", "r²SCAN": -4.69, "HSE06": -4.58, "DD-PBE0": -4.93, "HISS": -5.36}, {"member": "cell 6, site 169 (In3)", "r²SCAN": -4.65, "HSE06": -4.56, "DD-PBE0": -4.91, "HISS": -5.27, "HSE06, relaxed": -4.59}, {"member": "cell 6, site 172 (In3Ga)", "r²SCAN": -3.67, "HSE06": -3.35, "DD-PBE0": -3.68, "HISS": -3.74, "HSE06, relaxed": -3.37}, {"member": "cell 7, site 149 (In2Ga2)", "r²SCAN": -3.66, "HSE06": -3.75, "DD-PBE0": -4.11, "HISS": -4.74, "HSE06, relaxed": -3.74}, {"member": "cell 7, site 162 (In3Ga)", "r²SCAN": -4.51, "HSE06": -4.41, "DD-PBE0": -4.77, "HISS": -5.15, "HSE06, relaxed": -4.44}, {"member": "cell 8, site 176 (In4)", "r²SCAN": -4.22, "HSE06": -4.13, "DD-PBE0": -4.47, "HISS": -4.84, "HSE06, relaxed": -4.15}], "agreement": {"margin": 0.05, "all methods": {"on_each_member's_sign": {"agree": 15, "disagree": 0}, "on_each_pair's_order": {"agree": 87, "disagree": 5, "too_close_to_tell": 13}}, "HSE06 against r²SCAN": {"on_each_member's_sign": {"agree": 15, "disagree": 0}, "on_each_pair's_order": {"agree": 92, "disagree": 0, "too_close_to_tell": 13}, "mean_difference": 0.1, "mean_absolute_difference_as_percent_of_the_mean_size": 3.2, "mean_absolute_difference_in_changes_between_members_as_percent_of_their_mean_size": 23.6}, "DD-PBE0 against r²SCAN": {"on_each_member's_sign": {"agree": 15, "disagree": 0}, "on_each_pair's_order": {"agree": 92, "disagree": 0, "too_close_to_tell": 13}, "mean_difference": -0.247, "mean_absolute_difference_as_percent_of_the_mean_size": 6.0, "mean_absolute_difference_in_changes_between_members_as_percent_of_their_mean_size": 24.8}, "HISS against r²SCAN": {"on_each_member's_sign": {"agree": 15, "disagree": 0}, "on_each_pair's_order": {"agree": 88, "disagree": 5, "too_close_to_tell": 12}, "mean_difference": -0.609, "mean_absolute_difference_as_percent_of_the_mean_size": 14.8, "mean_absolute_difference_in_changes_between_members_as_percent_of_their_mean_size": 54.7}, "HSE06, relaxed against r²SCAN": {"on_each_member's_sign": {"agree": 14, "disagree": 0}, "on_each_pair's_order": {"agree": 80, "disagree": 0, "too_close_to_tell": 11}, "mean_difference": 0.0771, "mean_absolute_difference_as_percent_of_the_mean_size": 2.7, "mean_absolute_difference_in_changes_between_members_as_percent_of_their_mean_size": 27.2}}}, {"quantity": "the barrier of the lowest hop found at charge +1 (F moves to another place), in eV", "methods_and_checks": ["Plane-wave PAW DFT in our DFT code, in periodic amorphous cells of about 72 metal atoms that a learned potential quenched and r²SCAN relaxed. r²SCAN found the structures, and the hybrids are single points there. DD-PBE0 has 1/ε∞ of exact exchange, and HISS is a double range-separated hybrid. Each site is an O that was chosen at random, apart from its cell's others. \"HSE06, relaxed\" is no single point, but has each structure converged again in HSE06. At each charge DFT relaxed starting structures about the site. Where a first round of those gave a form of the wanted sort, with an even number of electrons, a learned potential proposed more. The lowest form of that sort was taken, which needn't be the lowest in the cell. Where hops were searched, it then settled, step by step, into any lower minimum that it reaches with its charge kept, either over less than 0.2 eV or, if that minimum is no hop away, by a way no higher than its lowest hop. The film wasn't annealed about it. At +1 it's the ion F⁻ at the chosen O's site, or within 2.5 Å of it. At −1, r²SCAN searched for a form that traps two further electrons on metals, of which one lies within 4.2 Å of that site or of the ion. Where there is none, or the level (+1/−1) lies over the conduction edge, it's a shallow donor as far as this search shows, and any such trap is at most metastable. Its starts had the ion at or beside its site, so that form and level are for an ion that has had no time to diffuse away. Parting into a neutral vacancy and a distant ion is often lower, and is estimated apart, where both were calculated. That adds the vacancy's formation energy to that of the added ion that is its cell's lowest in r²SCAN, with no interaction or barrier. Charge 0 wasn't searched, since all three traps of one electron that we tested gave it to the band in a larger cell. A hop moves the defect by over 1.5 Å, or changes which anions are bonded to each other. It keeps its charge all the way, and in r²SCAN has a barrier back of at least 0.15 eV. Ways on which the charge leaves for a band weren't aimed at, and don't count. A move of under 2.5 Å counts only if the ion both loses a metal and gains one. Changing places with an O was hardly searched. A hop may only cross the void that it's in, and leaving that can take several times as much, so the lowest doesn't show how mobile it is. Its hops were aimed at places between the film's atoms. Most leave its own site vacant, though an O may move in. Those by way of a second vacancy, which may be far lower, weren't searched. A hop's barrier is r²SCAN's highest saddle over the start, with no zero-point energy or correction for images. Where it has several, those within 0.1 eV of that one were tested too, and some lower ones, as where its prefactor is large. Its rate adds the waiting time over any of them that lengthens the wait by a quarter or more in some method. An untested one may still be the slowest. A rate is along that one way, and counts no time in any minimum but the start. A hop's end may fall further. A single hop may be undone, so these aren't the activation energies of diffusion. A hop is a site's lowest of its sort in r²SCAN, even where the defect would sooner ionise. A site has no value where none of that sort was converged, and may have none where its search suggests a lower one, so those that have one needn't be typical. Nor has it one in a method in which the hop is shallow, with a filled level at its start or a counted saddle over the conduction edge or within 0.3 eV of it. Of a site's hops that end with the same sort of bonds among anions, only the lowest counts, and none does where a lower way was left unjoined. At 14 sites of seven such defects in two compositions, r²SCAN's search was repeated with about twice the starts and paths. Two, of F and Cl in an O's place, found lower starts and hadn't ended. Of the others' 14 lowest barriers, eight stayed within 0.05 eV, and six fell, by 3 to 23%, so a lower hop is often missed. Converged again in cells four times as large, in r²SCAN at the lower cutoff, 13 barriers moved by 0.06 eV (root mean square; 4% of their mean), and one of them by about 20%. Another, which moves 26 atoms, didn't converge there. At the same structures, 94 r²SCAN barriers, none of them O₂'s, differed in VASP by 0.05 eV (root mean square; 4% of their mean), and the oxide ion's by 9%. Against the RPA at the same structures, 131 barriers of F, Cl, N₂ and the oxide ion differed by 8% in r²SCAN, 4% in HSE06, 5% in DD-PBE0 and 14% in HISS (root mean squares, over their mean of 1.3 eV). These defects' prefactors weren't tested, and nor was the harmonic approximation. We know of no measured barrier or rate that is surely this defect's, so these values are unchecked."], "members": [{"member": "cell 1, site 102 (In2Ga2)", "note": "Its own metals are In2Ga. It starts from a lower form than the first search's, into which it settled.", "r²SCAN": 1.47, "HSE06": 1.54, "DD-PBE0": 1.53, "HISS": 1.49, "HSE06, relaxed": 1.51}, {"member": "cell 1, site 148 (InGa2)", "note": "Its own metals are In2Ga.", "r²SCAN": 1.43, "HSE06": 1.51, "HISS": 1.65, "HSE06, relaxed": 1.45}, {"member": "cell 2, site 144 (In3Ga)", "note": "Its own metals are In3.", "r²SCAN": 2.32, "HSE06": 2.22, "DD-PBE0": 2.23, "HISS": 2.2, "HSE06, relaxed": 2.22}, {"member": "cell 2, site 76 (InGa2)", "note": "Its own metals are InGa.", "r²SCAN": 0.99, "HSE06": 1.04, "HSE06, relaxed": 1.1}, {"member": "cell 3, site 142 (InGa2)", "r²SCAN": 1.54, "HSE06": 1.51, "HISS": 1.61, "HSE06, relaxed": 1.5}, {"member": "cell 4, site 122 (In3Ga)", "note": "Its own metals are In2Ga. It starts from a lower form than the first search's, into which it settled.", "r²SCAN": 1.89, "HSE06": 2.04, "DD-PBE0": 2.04, "HISS": 2.14, "HSE06, relaxed": 2.06}, {"member": "cell 4, site 170 (In3)", "r²SCAN": 1.88, "DD-PBE0": 1.7, "HISS": 1.64}, {"member": "cell 5, site 78 (In3Ga)", "r²SCAN": 1.45, "HSE06": 1.5, "DD-PBE0": 1.51, "HISS": 1.65, "HSE06, relaxed": 1.5}, {"member": "cell 5, site 89 (In4)", "r²SCAN": 2.19, "HSE06": 2.12, "DD-PBE0": 2.11, "HISS": 2.01, "HSE06, relaxed": 2.08}, {"member": "cell 6, site 169 (In3)", "note": "Its own metals are In2.", "r²SCAN": 2.43, "HSE06": 2.42, "DD-PBE0": 2.43, "HISS": 2.53, "HSE06, relaxed": 2.42}, {"member": "cell 6, site 172 (In3Ga)", "HSE06": 1.65, "DD-PBE0": 1.65, "HISS": 1.56, "HSE06, relaxed": 1.64}, {"member": "cell 7, site 149 (In2Ga2)", "note": "Its own metals are In2Ga.", "r²SCAN": 1.5, "HSE06": 1.37, "DD-PBE0": 1.38, "HISS": 1.28}, {"member": "cell 7, site 162 (In3Ga)", "note": "Its own metals are In3. It starts from a lower form than the first search's, into which it settled.", "r²SCAN": 2.38, "HSE06": 2.28, "DD-PBE0": 2.28, "HISS": 2.2}, {"member": "cell 8, site 176 (In4)", "note": "Its own metals are In3.", "r²SCAN": 2.3, "HSE06": 2.32, "DD-PBE0": 2.33, "HISS": 2.44, "HSE06, relaxed": 2.31}, {"member": "cell 8, site 91 (In3Ga)", "r²SCAN": 0.5, "HSE06": 0.52, "DD-PBE0": 0.51, "HISS": 0.47, "HSE06, relaxed": 0.5}]}]}